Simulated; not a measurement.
{"material": "amorphous SiO₂/largely crystalline HfO₂ with an oxide layer of 50% W and 50% Zr, at 10.9×10¹⁴ cations/cm²", "family": "thinner and thicker dipole layers between amorphous silica and largely crystalline hafnia", "design": {"dopant": "Zr", "codopant": "W", "share": 50, "cations": 12}, "added_cations_1e14_per_cm2": {"W": 5.44, "Zr": 5.44}, "method": "Learned potentials made this structure. NEP89 quenched the two films, and PET-MAD relaxed them, and then, with every mass set to 25 u, melted the middle of the stack at 5000 K, held it at 3200 K for 4.5 ps, cooled it to 1400 K in 9 ps and then to 100 K, and relaxed it. r²SCAN at 500 eV (PAW, Γ point, dipole correction) then relaxed it for up to 12 steps, towards 0.12 eV/Å. Atoms tagged 0 stayed where the potentials put them, and those tagged 2 moved as one body. The undoped stacks' and crystalline oxides' values were calculated beforehand in the DFT code, with the same PAW files. A threshold shift is the vacuum step of a blank, which is the same stack with a layer of HfO₂, less this stack's. The blank's layer has as many cations as this one. What HSE06 adds to the blank is taken from a blank with eight. No cell was tested for whether bonds still join the silica to the hafnia.", "check_against_measurements": "At this dose the method failed its check. With La, Al and Y, mean shifts from the blank were 0.37 V off, where predicting no shift gives 0.29, though the three came out in the measured order. From the stack with no layer, which wasn't the check's zero, they were 0.20 V off. The measured values were interpolated or scaled from other doses, and the other elements and quantities are unchecked at this one. No measured shift was compared for W. No measured shift was compared for Zr.", "limits": "There is no silicon channel, gate metal or fixed charge, and the layer was put at the interface by hand. The potentials have no explicit long-range electrostatics. PET-MAD's energies favour large dipoles more than r²SCAN's do, so it probably exaggerates differences between layers. The slab's free faces can set its gap. The melt's height is fixed by an assumed volume for each oxide, which the added thickness mostly repeats.", "note": "This is one small glass. Its step scatters from glass to glass by 0.6 to 1.2 V, depending on the layer, so only the mean of many is a prediction. A state's shares are as the DFT code divides it among the atoms, and another division would give other shares.", "zero_of_the_shifts": "The blank only adds HfO₂ to HfO₂, which should shift nothing, yet its vacuum step lies 0.41 ± 0.05 V from that of the stack with no layer, for an unknown cause. So the zero of these shifts is unsure by about that much, and those from the blank were mostly more negative than the measured ones. This layer's mean shift is negative from the blank and positive from the stack with no layer, so the calculation doesn't show which way it moves a threshold.", "threshold_shift_of_all_cells_V": {"mean": -0.16, "standard_error": 0.068, "cells": 128, "mean_from_the_stack_with_no_layer": 0.25}, "r2SCAN": {"vacuum_step_hafnia_less_silica_eV": -2.32, "slab_gap_eV": 2.57, "highest_filled_state_shares": {"O": 0.95, "Si": 0.02, "Hf": 0.0, "W": 0.0, "Zr": 0.02}, "lowest_empty_state_shares": {"O": 0.39, "Si": 0.0, "Hf": 0.06, "W": 0.56, "Zr": 0.0}, "threshold_shift_V": 0.981, "largest_force_left_eV_per_angstrom": 0.113, "dopants": {"W": {"effective_coordination_number": 4.23, "oxygen_bond_angstrom": 1.806, "share_of_its_oxygens_on_Si": 0.04, "share_of_its_oxygens_on_Hf": 0.6}, "Zr": {"effective_coordination_number": 4.91, "oxygen_bond_angstrom": 2.066, "share_of_its_oxygens_on_Si": 0.46, "share_of_its_oxygens_on_Hf": 0.27}}, "Si_O_Si_bridges": 42, "oxygens_on_one_Si": 12, "O_O_bonds": 0}, "structure_from_the_learned_potentials": {"cell_angstrom": [10.5, 10.5, 32.0], "elements": "O O O O O O O O O O Si O O Si O Si O Si Si Si O O Si O Si Si O O O O O O O O O Si Si Si Si O O O O Si Si Si Si O O O O O O Si O Si Si Si O Si Si O O O Si O O O O O O O Hf O O Hf O O O Hf Hf O Hf O Hf Hf Hf Hf O Hf O O Hf O O O Hf Hf Hf O O O O O O O O O O O O Hf Hf O Hf Hf O O O Hf O O Hf O O O O O Hf O O O O O O Hf O O Hf O O O O Hf O W O O O W O O O Zr O O O O O O O O O W O Zr O O W O O Zr O O O O O Zr W Zr O O O O W Zr", "tags": "000000101001100110010111001110000001011111110011010100101011101010111111111211222211112211212122112222211112221211221211111121212122122122112222111111111111111111111111111111111111111111", "positions_angstrom": [[5.554, 1.892, 6.437], [6.562, 4.452, 5.929], [10.26, 9.547, 7.874], [0.335, 1.472, 8.993], [4.855, 10.169, 7.802], [3.696, 0.195, 5.461], [9.85, 2.802, 11.209], [0.95, 10.071, 5.548], [0.314, 7.482, 11.987], [6.982, 8.707, 7.902], [5.445, 3.518, 6.731], [10.158, 6.745, 14.486], [4.641, 5.647, 15.328], [2.313, 3.588, 6.365], [0.058, 5.784, 8.14], [3.477, 6.768, 9.441], [0.216, 4.888, 12.717], [0.138, 5.9, 6.526], [1.889, 1.726, 8.597], [1.053, 6.609, 15.388], [4.656, 7.613, 8.707], [2.864, 5.542, 8.509], [10.085, 6.359, 12.858], [6.229, 5.17, 10.53], [2.177, 0.62, 5.921], [10.296, 10.442, 9.203], [4.402, 4.734, 12.915], [3.645, 1.243, 12.402], [8.038, 3.511, 9.482], [8.821, 9.131, 5.844], [3.919, 3.954, 6.273], [5.776, 3.847, 8.321], [0.394, 7.495, 6.176], [2.238, 0.575, 7.529], [6.264, 9.827, 5.661], [6.96, 1.506, 12.973], [7.304, 8.705, 6.289], [3.175, 2.287, 11.284], [1.337, 5.822, 9.139], [4.533, 8.697, 12.31], [8.822, 0.682, 9.736], [2.266, 7.223, 14.608], [1.916, 7.305, 9.676], [0.541, 3.835, 11.516], [7.601, 5.665, 6.371], [6.919, 4.729, 9.125], [8.55, 2.214, 10.38], [1.707, 0.326, 14.806], [7.612, 5.646, 7.994], [3.931, 6.145, 10.879], [9.173, 5.46, 5.925], [10.099, 9.898, 12.85], [2.057, 3.175, 7.912], [10.387, 9.056, 6.332], [0.446, 9.594, 10.379], [5.102, 0.3, 6.317], [4.801, 4.815, 11.319], [5.566, 8.991, 8.667], [0.899, 4.79, 10.266], [0.626, 9.08, 11.906], [7.407, 7.343, 13.011], [7.103, 7.134, 5.834], [2.805, 6.401, 20.516], [1.957, 2.213, 5.499], [5.896, 9.35, 11.734], [1.336, 4.87, 6.015], [7.258, 8.492, 11.882], [6.041, 0.142, 12.745], [1.865, 3.018, 11.902], [5.748, 9.605, 10.141], [2.798, 1.524, 9.9], [7.401, 1.964, 11.49], [6.685, 1.063, 22.196], [2.828, 9.434, 19.873], [8.133, 7.073, 22.845], [1.491, 7.26, 25.007], [6.055, 6.554, 13.139], [6.986, 5.614, 20.593], [8.491, 5.894, 26.483], [10.241, 4.595, 26.111], [4.993, 2.011, 25.01], [4.993, 5.891, 26.479], [1.58, 8.042, 20.955], [9.321, 4.264, 19.653], [2.648, 1.302, 16.273], [10.295, 0.73, 22.401], [6.739, 9.844, 26.109], [6.744, 4.598, 26.11], [4.672, 6.319, 18.699], [6.798, 8.426, 22.103], [6.74, 8.371, 24.717], [0.096, 6.416, 20.639], [1.49, 2.009, 25.011], [1.123, 9.692, 22.197], [1.49, 8.7, 26.532], [8.489, 0.642, 26.486], [6.617, 6.937, 18.719], [0.037, 5.405, 22.414], [10.239, 9.845, 26.11], [3.242, 3.121, 24.725], [10.241, 3.121, 24.723], [8.488, 8.701, 26.529], [4.994, 3.451, 26.536], [10.458, 1.055, 20.369], [1.321, 4.985, 15.493], [5.344, 6.948, 22.834], [4.874, 1.92, 22.934], [4.988, 0.642, 26.482], [10.241, 8.371, 24.72], [3.241, 8.372, 24.72], [8.552, 1.776, 22.905], [8.49, 7.259, 25.004], [3.287, 2.995, 22.025], [6.553, 8.183, 20.201], [4.99, 7.26, 25.005], [3.242, 4.595, 26.112], [9.613, 4.667, 16.973], [1.492, 5.89, 26.48], [0.205, 8.77, 19.476], [5.485, 9.352, 16.3], [6.791, 7.917, 16.931], [3.461, 3.724, 20.14], [3.432, 6.181, 22.379], [4.67, 4.522, 22.4], [8.492, 3.452, 26.536], [1.12, 0.328, 17.675], [10.238, 5.842, 24.524], [1.477, 1.814, 22.879], [8.491, 2.009, 25.011], [5.354, 9.878, 22.558], [1.49, 3.449, 26.539], [3.234, 0.593, 24.525], [8.75, 4.544, 22.545], [3.241, 5.844, 24.525], [10.237, 0.593, 24.526], [3.305, 10.216, 22.576], [4.991, 8.699, 26.533], [6.738, 0.593, 24.525], [6.848, 5.136, 22.564], [3.291, 1.079, 21.078], [1.488, 0.641, 26.484], [6.743, 5.843, 24.522], [6.744, 3.122, 24.722], [3.24, 9.846, 26.11], [3.207, 2.811, 15.165], [4.163, 0.122, 19.437], [1.372, 6.98, 22.867], [4.576, 8.526, 14.806], [1.323, 2.797, 17.191], [7.567, 3.977, 19.736], [6.845, 3.122, 21.244], [3.305, 8.309, 22.091], [8.221, 1.16, 13.933], [10.031, 0.487, 14.448], [4.818, 9.427, 18.175], [2.09, 9.349, 12.465], [4.282, 3.38, 10.793], [8.04, 10.014, 21.984], [1.842, 4.453, 22.363], [0.116, 2.62, 14.573], [8.669, 7.048, 18.233], [9.59, 9.612, 15.855], [3.642, 1.308, 18.247], [10.424, 10.46, 18.914], [4.263, 0.364, 15.617], [4.198, 6.767, 13.802], [0.357, 7.129, 16.784], [6.039, 2.629, 13.654], [7.563, 1.796, 17.035], [1.727, 5.414, 18.313], [7.8, 7.985, 14.449], [3.509, 10.142, 13.547], [9.225, 2.105, 16.509], [6.939, 0.25, 16.414], [3.968, 4.033, 17.51], [6.511, 2.959, 16.266], [7.377, 2.303, 18.8], [4.859, 3.746, 14.818], [0.269, 3.603, 16.06], [10.262, 5.969, 18.608], [8.807, 0.147, 18.292], [5.709, 0.628, 20.259], [6.89, 4.813, 18.31], [8.533, 6.293, 12.513], [3.417, 5.001, 18.823], [8.837, 7.883, 16.118]]}, "structure_after_r2SCAN": {"cell_angstrom": [10.5, 10.5, 32.0], "elements": "O O O O O O O O O O Si O O Si O Si O Si Si Si O O Si O Si Si O O O O O O O O O Si Si Si Si O O O O Si Si Si Si O O O O O O Si O Si Si Si O Si Si O O O Si O O O O O O O Hf O O Hf O O O Hf Hf O Hf O Hf Hf Hf Hf O Hf O O Hf O O O Hf Hf Hf O O O O O O O O O O O O Hf Hf O Hf Hf O O O Hf O O Hf O O O O O Hf O O O O O O Hf O O Hf O O O O Hf O W O O O W O O O Zr O O O O O O O O O W O Zr O O W O O Zr O O O O O Zr W Zr O O O O W Zr", "tags": "000000101001100110010111001110000001011111110011010100101011101010111111111211222211112211212122112222211112221211221211111121212122122122112222111111111111111111111111111111111111111111", "positions_angstrom": [[5.554, 1.892, 6.437], [6.562, 4.452, 5.929], [10.26, 9.547, 7.874], [0.335, 1.472, 8.993], [4.855, 10.169, 7.802], [3.696, 0.195, 5.461], [9.874, 2.82, 11.211], [0.95, 10.071, 5.548], [0.554, 7.513, 11.97], [6.982, 8.707, 7.902], [5.445, 3.518, 6.731], [10.38, 6.796, 14.419], [4.863, 5.789, 15.26], [2.313, 3.588, 6.365], [0.058, 5.784, 8.14], [3.481, 6.764, 9.428], [0.343, 4.901, 12.69], [0.138, 5.9, 6.526], [1.889, 1.726, 8.597], [1.337, 6.739, 15.246], [4.656, 7.613, 8.707], [2.894, 5.525, 8.506], [10.277, 6.396, 12.795], [6.26, 5.195, 10.526], [2.177, 0.62, 5.921], [10.296, 10.442, 9.203], [4.548, 4.792, 12.903], [3.813, 1.281, 12.349], [8.055, 3.518, 9.466], [8.821, 9.131, 5.844], [3.919, 3.954, 6.273], [5.776, 3.847, 8.321], [0.394, 7.495, 6.176], [2.238, 0.575, 7.529], [6.264, 9.827, 5.661], [7.075, 1.54, 12.964], [7.304, 8.705, 6.289], [3.231, 2.288, 11.25], [1.358, 5.808, 9.111], [4.707, 8.676, 12.276], [8.838, 0.682, 9.755], [2.478, 7.424, 14.42], [1.924, 7.298, 9.64], [0.601, 3.819, 11.494], [7.601, 5.665, 6.371], [6.919, 4.729, 9.125], [8.579, 2.234, 10.361], [1.933, 0.399, 14.689], [7.612, 5.646, 7.994], [3.955, 6.168, 10.876], [9.173, 5.46, 5.925], [10.295, 9.925, 12.826], [2.057, 3.175, 7.912], [10.387, 9.056, 6.332], [0.499, 9.588, 10.334], [5.102, 0.3, 6.317], [4.836, 4.839, 11.295], [5.566, 8.991, 8.667], [0.958, 4.758, 10.238], [0.801, 9.119, 11.846], [7.611, 7.408, 12.918], [7.103, 7.134, 5.834], [3.25, 6.582, 20.324], [1.957, 2.213, 5.499], [6.04, 9.383, 11.693], [1.336, 4.87, 6.015], [7.423, 8.555, 11.794], [6.18, 0.142, 12.759], [1.9, 2.963, 11.887], [5.803, 9.642, 10.119], [2.824, 1.521, 9.883], [7.424, 2.001, 11.466], [7.145, 1.248, 21.983], [3.15, 9.635, 19.68], [8.606, 7.282, 22.671], [1.977, 7.45, 24.824], [6.283, 6.584, 13.068], [7.449, 5.788, 20.429], [8.976, 6.085, 26.299], [10.727, 4.785, 25.928], [5.479, 2.201, 24.827], [5.479, 6.082, 26.296], [2.016, 8.221, 20.773], [9.734, 4.424, 19.461], [2.887, 1.376, 16.159], [10.785, 0.928, 22.222], [7.225, 10.034, 25.926], [7.23, 4.789, 25.926], [5.072, 6.474, 18.491], [7.245, 8.613, 21.939], [7.225, 8.561, 24.534], [0.552, 6.552, 20.471], [1.976, 2.199, 24.828], [1.577, 9.862, 22.052], [1.976, 8.89, 26.349], [8.975, 0.832, 26.303], [7.014, 7.096, 18.59], [0.513, 5.57, 22.241], [10.725, 10.036, 25.927], [3.728, 3.311, 24.542], [10.727, 3.311, 24.54], [8.974, 8.891, 26.346], [5.48, 3.642, 26.353], [10.867, 1.196, 20.185], [1.68, 5.133, 15.332], [5.809, 7.138, 22.674], [5.361, 2.121, 22.756], [5.473, 0.832, 26.298], [10.727, 8.561, 24.536], [3.727, 8.562, 24.536], [9.036, 1.943, 22.725], [8.976, 7.449, 24.821], [3.769, 3.174, 21.843], [6.924, 8.352, 20.054], [5.476, 7.45, 24.822], [3.728, 4.785, 25.929], [9.976, 4.812, 16.798], [1.978, 6.081, 26.297], [0.552, 8.866, 19.333], [5.789, 9.468, 16.149], [7.133, 8.083, 16.824], [3.934, 3.901, 19.962], [3.899, 6.367, 22.178], [5.143, 4.715, 22.213], [8.978, 3.642, 26.353], [1.427, 0.417, 17.503], [10.724, 6.033, 24.341], [1.95, 2.009, 22.703], [8.977, 2.199, 24.828], [5.811, 10.069, 22.405], [1.976, 3.639, 26.356], [3.719, 0.784, 24.342], [9.218, 4.736, 22.404], [3.727, 6.034, 24.342], [10.722, 0.783, 24.343], [3.766, 10.369, 22.422], [5.476, 8.89, 26.35], [7.224, 0.784, 24.342], [7.315, 5.309, 22.39], [3.729, 1.228, 20.936], [1.974, 0.831, 26.301], [7.228, 6.034, 24.339], [7.23, 3.312, 24.539], [3.725, 10.037, 25.927], [3.397, 2.917, 15.083], [4.539, 0.29, 19.268], [1.848, 7.151, 22.689], [4.817, 8.591, 14.748], [1.612, 2.915, 17.076], [7.979, 4.136, 19.55], [7.298, 3.302, 21.093], [3.77, 8.484, 21.889], [8.396, 1.24, 13.867], [10.255, 0.613, 14.344], [5.161, 9.566, 18.038], [2.281, 9.462, 12.298], [4.285, 3.426, 10.765], [8.462, 10.202, 21.757], [2.325, 4.631, 22.189], [0.402, 2.734, 14.424], [9.037, 7.156, 18.096], [9.833, 9.73, 15.743], [3.982, 1.474, 18.094], [10.76, 10.556, 18.769], [4.486, 0.435, 15.515], [4.419, 6.859, 13.689], [0.709, 7.29, 16.655], [6.16, 2.636, 13.683], [7.895, 1.964, 16.866], [2.139, 5.553, 18.148], [8.032, 8.06, 14.341], [3.666, 10.18, 13.485], [9.57, 2.223, 16.355], [7.18, 0.435, 16.313], [4.364, 4.159, 17.31], [6.88, 3.187, 16.156], [7.785, 2.458, 18.644], [5.064, 3.867, 14.827], [0.622, 3.737, 15.891], [10.676, 6.13, 18.443], [9.14, 0.241, 18.172], [6.102, 0.818, 20.058], [7.257, 4.96, 18.149], [8.74, 6.374, 12.402], [3.839, 5.15, 18.623], [9.128, 7.981, 15.981]]}, "run_times": ["melt and quench of 2 cells with the learned potential PET-MAD, 64 runs (186 atoms): 4,592 to 6,851 s each on 4 vCPUs (AMD EPYC).", "r²SCAN relaxation, 128 runs (186 atoms): 148 to 1,033 s each on 16 vCPUs (AMD EPYC, Intel Xeon).", "HSE06 single point, 4 runs (186 atoms): 611 to 1,264 s each on 16 vCPUs (AMD EPYC, Intel Xeon)."]}